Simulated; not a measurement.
{"formula": "ZnMnHfS4", "space_group": "Imma", "property": "relaxed structure and formation energy", "method": {"name": "r²SCAN", "program": "dft", "known_error": "On magnetic metals in our tests, it missed measured formation enthalpies by 0.08 eV per atom and volumes by 2% on average. Its competing phases and elements may have used any of our builds. Put on one zero, their energies agreed within 0.13 meV per atom in nine of ten, but about one magnetic run in fifty ended in another state."}, "notes": ["A learned potential took the relaxation's first steps, and DFT finished it. No distortion of lower symmetry was looked for, except any that an order of spins or orbitals brings, so the crystal may be unstable against one.", "The values with spin–orbit coupling rest on a further run, with no atom moved and the spins started along c. All the others leave it out.", "The hull is built from a list of measured and predicted phases of these elements, in the same method. Most of those were relaxed by a learned potential and then loosely by DFT, which in a few left the potential's cell as it was.", "In our tests the cohesive energies of 22 transition metals missed by 0.4 eV per atom on average, and a compound carries its elements' errors in proportion.", "A label such as S1 counts that element's sites, in the structure's order.", "Our list of phases has no other structure of this formula, so none was compared.", "r²SCAN can give a metal moments that are too large, or that the real one lacks, and can choose the wrong order."], "caution": "Some of these results are doubtful; see the notes after them.", "structure": {"cell": {"a": 7.293, "b": 7.392, "c": 10.516}, "sites": [["Zn", "4e", 0, 0.25, 0.6421], ["Mn", "4c", 0.25, 0.25, 0.25], ["Hf", "4a", 0, 0, 0], ["S", "8h", 0, 0.0134, 0.2403], ["S", "8i", 0.2425, 0.25, 0.9998]], "relaxed_in": "r²SCAN", "before_relaxation": {"source": "a calculated one from the Alexandria database", "space_group": "Imma", "cell": {"a": 7.329, "b": 7.368, "c": 10.565}, "sites": [["Zn", "4e", 0, 0.25, 0.641], ["Mn", "4c", 0.25, 0.25, 0.25], ["Hf", "4a", 0, 0, 0], ["S", "8h", 0, 0.0181, 0.2411], ["S", "8i", 0.242, 0.25, 0.9996]]}}, "values": {"formation_energy_eV_per_atom": -1.323, "energy_above_hull_meV_per_atom": 51, "cohesive_energy_eV_per_atom": 4.59, "band_gap_eV": 0.0, "states_at_fermi_level_per_eV_per_atom": 0.04, "unenhanced_sommerfeld_coefficient_mJ_per_K2_per_mol_of_atoms": 0.1, "density_g_per_cm3": 5.0, "volume_Å3_per_atom": 20.25, "magnetic_order": "antiferromagnetic", "kind_of_order_is_decided_in_this_method": true, "net_moment_μB_per_formula_unit": 0.0, "formation_energy_with_spin_orbit_eV_per_atom": -1.322, "band_gap_with_spin_orbit_eV": 0.0, "states_at_fermi_level_with_spin_orbit_per_eV_per_atom": 0.04, "dimensions_of_bonding": 3, "is_polar": false, "nearest_neighbours_Å": {"Zn–S": 2.31, "Hf–S": 2.53, "Mn–S": 2.53}, "neighbours": {"Zn": "4 S (2 at 2.31 and 2 at 2.40 Å) [ZnS₄ tetrahedron, angles 103 to 115°]", "Mn": "6 S (4 at 2.53 and 2 at 2.63 Å) [MnS₆ octahedron, angles 87 to 93°]", "Hf": "6 S (2 at 2.53 and 4 at 2.56 Å) [HfS₆ octahedron]", "S1": "1 Zn at 2.31 Å, 2 Mn at 2.53 Å and 1 Hf at 2.53 Å", "S2": "1 Zn at 2.40 Å, 2 Hf at 2.56 Å and 1 Mn at 2.63 Å"}, "shortest_distances_of_other_pairs_Å": {"Mn–Mn": 3.65, "Mn–Hf": 3.69, "Hf–Hf": 3.7}, "lowest_mixture_of_other_formulas": [{"formula": "HfS2", "space_group": "P-3m1", "share_of_atoms": 0.429, "formation_energy_eV_per_atom": -1.804, "structure_is_from": "the Materials Project"}, {"formula": "MnS", "space_group": "F-43m", "share_of_atoms": 0.286, "formation_energy_eV_per_atom": -1.12, "structure_is_from": "the Materials Project"}, {"formula": "ZnS", "space_group": "F-43m", "share_of_atoms": 0.286, "formation_energy_eV_per_atom": -0.982, "structure_is_from": "the Materials Project"}], "energy_above_that_mixture_meV_per_atom": 51}, "notes_on_the_results": {"notes": ["The states at the Fermi level are averaged over about 0.1 eV. Its bands overlap so little that this average may be what gives it most of them, so they and the Sommerfeld coefficient are only rough.", "Through its 4 S, Zn shares corners with 6 Mn and 6 Hf. Through its 6 S, Mn shares edges with 2 Mn and 4 Hf, and corners with 6 Zn. Through its 6 S, Hf shares edges with 4 Mn and 2 Hf, and corners with 6 Zn.", "The formation energy is relative to hcp Zn, antiferromagnetic δ-Mn (lower in r²SCAN than its usual form), hcp Hf and orthorhombic S₈.", "The MnS in the mixture lies 45 meV per atom below its usual form, which is in space group Fm-3m (COD 9008675).", "It has no gap, as the valence and conduction bands overlap, by at least 0.04 eV.", "With spin–orbit coupling it has no gap, as the valence and conduction bands overlap by at least 0.02 eV. Without it there is none, as they overlap by at least 0.04 eV. The two overlaps come from different k-points, so a change in them needn't all be the coupling's.", "Its bands, in r²SCAN, touch or overlap only slightly, and that functional can close a real gap."]}, "run_times": {"relaxation_and_ground_state": ["The learned potential PET-OMat, first guess at the structure, which DFT may not use (14 atoms): 9 s on 4 vCPUs (AMD EPYC).", "r²SCAN single point (14 atoms, 48 k-points, spin-polarised): 19 s on 4 vCPUs (AMD EPYC).", "r²SCAN single point, 11 runs (spin-polarised): from 12 s (14 atoms, 180 k-points, light settings) to 50 s (28 atoms, 108 k-points, light settings) on 16 vCPUs (AMD EPYC), summing to 5.0 min.", "r²SCAN relaxation, 2 runs (spin-polarised): 24 s (14 atoms, 5×5×5 k-mesh, 6 steps) and 37 s (28 atoms, 72 k-points, 5 steps) on 16 vCPUs (AMD EPYC).", "r²SCAN single point with band energies, 3 runs (28 atoms, 150 k-points, spin-polarised): from 39 s (bands at 22 k-points) to 1.8 min (bands at 108 k-points) on 16 vCPUs (AMD EPYC), summing to 3.5 min.", "r²SCAN single point with density of states (28 atoms, 32 k-points, 256-point k-mesh for the density of states, spin-polarised): 45 s on 16 vCPUs (AMD EPYC).", "r²SCAN+SOC single point with density of states (28 atoms, 32 k-points, 256-point k-mesh for the density of states): 15 min on 16 vCPUs (AMD EPYC).", "r²SCAN+SOC single point with band energies (28 atoms, 32 k-points, bands at 16 k-points): 71 s on 16 vCPUs (AMD EPYC).", "Together these used 7.1 vCPU-hours."]}}